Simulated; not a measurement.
{"formula": "RbCaTiF6", "space_group": "Imma", "property": "band gap", "method": {"name": "HSE06, without phonons or spin–orbit coupling", "program": "dft", "known_error": "In our tests on 44 magnetic insulators of 3d metals, HSE06 missed the measured gap, mostly an edge of absorption, by 0.7 eV on average, and was usually too wide."}, "notes": ["Excitations within a partly filled d shell can absorb light far below this gap.", "Coordinates of k are in the reciprocal axes of the conventional cell.", "The remaining notes are on the crystal's structure and ground state.", "r²SCAN+U can choose the wrong magnetic order, or give one to a crystal that really has none.", "A U can give moments to a compound with one d electron that really has none, as it does the metal SrVO₃, and VO₂, whose ions really pair."], "caution": "The crystal's structure or ground state is in some doubt; see the notes after the results.", "structure": {"cell": {"a": 7.429, "b": 7.596, "c": 10.23}, "sites": [["Rb", "4e", 0, 0.25, 0.6], ["Ca", "4a", 0, 0, 0], ["Ti", "4c", 0.25, 0.25, 0.25], ["F", "4e", 0, 0.25, 0.1747], ["F", "4e", 0, 0.25, 0.8907], ["F", "16j", 0.225, 0.0647, 0.3801]], "relaxed_in": "r²SCAN+U (U = 1.4 eV on Ti)", "starting_structure": "a calculated one from the Alexandria database"}, "values": {"band_gap_eV": 3.29, "gap_type": "direct", "valence_top_at": "zone-boundary point k = (0, 0, 1)", "conduction_bottom_at": "zone-boundary point k = (0, 0, 1)", "least_direct_gap_eV": 3.29, "sizes_of_the_largest_moments_within_atomic_spheres_μB": {"Ti": 0.7}}, "ground_state": {"method": "r²SCAN+U", "program": "dft", "energy_above_hull_meV_per_atom": 55, "band_gap_eV": 2.08, "magnetic_order": "ferromagnetic", "kind_of_order_is_decided_in_this_method": false}, "notes_on_the_results": {"notes": ["Both edges belong to the majority spin.", "The remaining notes are on the crystal's structure and ground state.", "The magnetic order is undecided, since the lowest states are too close to rank with confidence."]}, "run_times": {"this_property": ["HSE06 single point with band energies (18 atoms, 3×3×3 k-mesh, bands at 6 k-points, spin-polarised): 54 s on 16 vCPUs (Intel Xeon)."]}}